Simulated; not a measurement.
{"material": "amorphous SiO₂/largely crystalline HfO₂ with an oxide layer of 75% U and 25% Al", "family": "dipole layers between amorphous silica and largely crystalline hafnia", "design": {"dopant": "U", "codopant": "Al", "share": 25}, "added_cations_1e14_per_cm2": {"Al": 1.81, "U": 5.44}, "method": "Learned potentials made this structure. NEP89 quenched the two films, and PET-MAD relaxed them, and then, with every mass set to 25 u, melted the middle of the stack at 5000 K, held it at 3200 K for 4.5 ps, cooled it to 1400 K in 9 ps and then to 100 K, and relaxed it. r²SCAN at 500 eV (PAW, Γ point, dipole correction) then relaxed it for up to 12 steps, towards 0.12 eV/Å. Atoms tagged 0 stayed where the potentials put them, and those tagged 2 moved as one body. The undoped stacks' and crystalline oxides' values were calculated beforehand in the DFT code, with the same PAW files. A threshold shift is the vacuum step of a blank, which is the same stack with a layer of HfO₂, less this stack's.", "check_against_measurements": "This method missed its check: for six elements, differences between mean shifts were 0.32 V off, where 0.25 was allowed and predicting no change gives 0.44. That supports a large change's direction, and not its size. The other quantities are unchecked. Measured with Al alone, in other stacks: +40 mV for each 10¹⁴/cm² (Suarez-Segovia et al., IEEE Electron Device Letters), and +0.12 V for 0.56 nm of its oxide (Zheng et al., IEEE Transactions on Electron Devices, 2022). No measured shift was compared for U.", "limits": "There is no silicon channel, gate metal or fixed charge, and the layer was put at the interface by hand. The potentials have no explicit long-range electrostatics. PET-MAD's energies favour large dipoles more than r²SCAN's do, so it probably exaggerates differences between layers. The slab's free faces can set its gap. The melt's height is fixed by an assumed volume for each oxide, which the added thickness mostly repeats.", "note": "This is one small glass. Its step scatters from glass to glass by 0.6 to 1.2 V, depending on the layer, so only the mean of many is a prediction. A state's shares are as the DFT code divides it among the atoms, and another division would give other shares.", "zero_of_the_shifts": "The blank only adds HfO₂ to HfO₂, which should shift nothing, yet its vacuum step lies 0.26 ± 0.05 V from that of the stack with no layer, for an unknown cause. So the zero of these shifts is unsure by about that much, and those from the blank were mostly more negative than the measured ones. This layer's mean shift is negative from the blank and positive from the stack with no layer, so the calculation doesn't show which way it moves a threshold.", "threshold_shift_of_all_cells_V": {"mean": -0.113, "standard_error": 0.063, "cells": 118, "mean_from_the_stack_with_no_layer": 0.161}, "r2SCAN": {"vacuum_step_hafnia_less_silica_eV": -1.073, "slab_gap_eV": 1.258, "highest_filled_state_shares": {"Si": 0.0, "O": 0.95, "Hf": 0.05, "U": 0.0, "Al": 0.0}, "lowest_empty_state_shares": {"Si": 0.0, "O": 0.09, "Hf": 0.0, "U": 0.9, "Al": 0.0}, "threshold_shift_V": -0.323, "largest_force_left_eV_per_angstrom": 0.092, "dopants": {"Al": {"effective_coordination_number": 3.88, "oxygen_bond_angstrom": 1.754, "share_of_its_oxygens_on_Si": 0.25, "share_of_its_oxygens_on_Hf": 0.75}, "U": {"effective_coordination_number": 4.58, "oxygen_bond_angstrom": 2.028, "share_of_its_oxygens_on_Si": 0.22, "share_of_its_oxygens_on_Hf": 0.59}}, "Si_O_Si_bridges": 43, "oxygens_on_one_Si": 10, "O_O_bonds": 0}, "structure_from_the_learned_potentials": {"cell_angstrom": [10.5, 10.5, 30.0], "elements": "Si O O Si O O O O O O O O O O Si O O O O Si O Si O Si O O O Si O O Si O Si Si O O O O O Si O O Si Si Si Si Si O O O O O O Si Si O O O Si Si Si Si O O O O O O Si Si O O O O Hf O O Hf Hf O O Hf O O O O O Hf Hf O O Hf Hf O O Hf O O O O O Hf O O O Hf Hf Hf O O Hf O O O Hf O O O O O O O O Hf O Hf Hf Hf Hf O O O O O O O O Hf Hf Hf Hf O O O U O O U Al O O O O O U Al O O O O O O O O O U U O O O O U O", "tags": "10011111001101001000000010101101100110010001010000011001001111001111100122122122222111111222112121112121222112121222112211221121211122121222111111111111111111111111111111111", "positions_angstrom": [[5.774, 5.101, 9.832], [6.033, 1.217, 6.319], [3.886, 8.082, 8.635], [4.44, 6.292, 12.293], [2.143, 4.849, 10.645], [1.602, 7.773, 15.456], [10.492, 5.385, 15.729], [4.648, 5.758, 10.765], [4.447, 2.524, 8.046], [1.002, 2.716, 5.283], [2.894, 6.5, 12.738], [7.851, 3.262, 11.921], [8.086, 0.843, 8.005], [1.627, 7.508, 9.824], [3.244, 1.565, 8.576], [6.092, 9.52, 7.852], [3.18, 3.272, 12.447], [9.304, 9.105, 8.054], [6.905, 5.936, 6.048], [1.547, 9.244, 5.886], [5.449, 5.414, 8.298], [9.769, 4.477, 8.515], [0.288, 3.91, 7.415], [2.596, 6.413, 6.009], [4.513, 1.451, 14.562], [10.462, 9.365, 5.607], [8.894, 9.544, 10.464], [6.982, 0.121, 7.022], [9.18, 10.007, 14.305], [7.752, 7.897, 12.284], [2.14, 1.703, 5.897], [0.97, 3.177, 20.991], [5.858, 0.571, 14.208], [4.805, 9.402, 8.823], [7.857, 9.764, 5.953], [8.855, 3.479, 9.433], [5.176, 7.722, 12.409], [8.753, 5.523, 7.825], [1.642, 5.239, 5.411], [2.256, 3.289, 11.087], [5.622, 3.816, 6.147], [9.032, 7.354, 5.99], [8.516, 5.862, 6.261], [8.419, 2.192, 12.974], [4.952, 2.414, 6.495], [0.027, 1.313, 10.966], [9.152, 8.893, 6.419], [4.192, 6.049, 5.99], [2.104, 0.169, 5.345], [2.278, 7.878, 5.304], [9.487, 4.816, 5.4], [2.895, 2.213, 10.021], [1.117, 0.128, 11.057], [5.515, 5.344, 6.662], [2.284, 7.912, 8.387], [5.39, 9.462, 10.332], [2.138, 6.531, 7.564], [2.01, 1.713, 7.533], [9.028, 10.376, 9.047], [1.923, 10.016, 12.301], [1.08, 6.094, 10.498], [7.648, 3.862, 10.451], [3.814, 0.082, 8.413], [1.738, 9.137, 7.49], [0.022, 5.459, 9.502], [9.332, 1.149, 12.093], [6.113, 3.481, 9.979], [3.279, 9.366, 11.773], [4.879, 9.195, 11.847], [0.465, 4.179, 5.825], [3.65, 2.209, 5.548], [5.805, 1.14, 19.025], [7.306, 10.127, 24.651], [2.058, 3.116, 24.668], [10.093, 9.75, 19.35], [2.059, 10.12, 24.656], [4.502, 6.613, 24.717], [2.473, 8.579, 20.711], [5.931, 3.116, 23.177], [9.746, 3.12, 24.714], [7.306, 3.123, 24.644], [0.686, 10.121, 23.185], [9.748, 6.623, 24.708], [2.922, 5.362, 15.157], [1.543, 8.911, 18.95], [8.458, 10.262, 20.424], [2.194, 2.709, 15.221], [7.352, 4.672, 20.541], [0.248, 3.464, 15.255], [2.058, 6.623, 24.667], [4.502, 3.111, 24.712], [0.688, 3.122, 23.194], [4.456, 6.346, 18.885], [10.102, 1.702, 16.263], [10.071, 4.87, 22.899], [7.217, 8.469, 20.456], [2.095, 8.368, 22.705], [0.78, 10.042, 21.058], [0.554, 6.615, 18.105], [9.325, 2.935, 14.047], [7.343, 8.37, 22.7], [5.722, 8.47, 16.913], [10.069, 8.372, 22.893], [1.055, 6.774, 20.983], [2.098, 4.873, 22.712], [8.601, 8.371, 24.282], [3.35, 1.363, 24.29], [7.005, 1.305, 20.503], [1.0, 4.51, 13.581], [7.344, 4.878, 22.696], [1.773, 1.403, 20.409], [4.501, 10.113, 24.715], [3.78, 7.416, 17.35], [9.748, 10.121, 24.708], [8.598, 1.371, 24.279], [7.341, 1.371, 22.693], [2.75, 5.211, 19.209], [5.995, 4.89, 18.873], [10.07, 1.374, 22.895], [4.815, 1.364, 22.893], [6.166, 3.149, 21.129], [3.945, 7.356, 20.412], [4.82, 4.867, 22.902], [3.35, 8.363, 24.29], [6.083, 8.068, 18.791], [6.61, 4.708, 16.969], [8.598, 4.87, 24.282], [9.367, 2.512, 18.125], [5.932, 10.117, 23.182], [2.184, 10.47, 16.075], [8.328, 5.77, 17.523], [0.18, 1.152, 19.086], [2.094, 1.376, 22.705], [4.818, 8.364, 22.899], [8.001, 3.283, 16.876], [7.308, 6.622, 24.661], [4.177, 9.814, 17.627], [0.689, 6.621, 23.19], [5.937, 6.617, 23.187], [3.353, 4.864, 24.295], [2.321, 8.873, 17.099], [10.315, 9.208, 17.139], [3.373, 10.333, 20.446], [2.13, 0.625, 13.389], [0.83, 5.09, 19.784], [6.614, 6.553, 20.981], [0.871, 8.858, 12.81], [3.887, 3.858, 14.337], [2.757, 1.045, 14.915], [2.975, 1.821, 18.981], [6.066, 9.993, 21.113], [0.326, 3.84, 18.159], [9.73, 7.335, 14.093], [5.969, 6.542, 16.45], [8.75, 0.036, 15.997], [4.188, 0.545, 18.939], [8.241, 2.809, 19.754], [7.187, 1.493, 13.845], [7.908, 8.445, 16.508], [6.287, 10.134, 15.478], [0.727, 2.741, 11.267], [5.114, 5.182, 13.29], [8.891, 8.068, 19.196], [5.552, 10.245, 12.859], [7.301, 5.48, 10.383], [9.494, 7.228, 17.14], [1.219, 6.356, 14.152], [5.119, 3.842, 15.898], [0.252, 6.546, 11.813], [9.372, 5.165, 20.189], [8.37, 0.486, 17.788], [9.452, 8.39, 12.326], [10.039, 1.095, 9.442]]}, "structure_after_r2SCAN": {"cell_angstrom": [10.5, 10.5, 30.0], "elements": "Si O O Si O O O O O O O O O O Si O O O O Si O Si O Si O O O Si O O Si O Si Si O O O O O Si O O Si Si Si Si Si O O O O O O Si Si O O O Si Si Si Si O O O O O O Si Si O O O O Hf O O Hf Hf O O Hf O O O O O Hf Hf O O Hf Hf O O Hf O O O O O Hf O O O Hf Hf Hf O O Hf O O O Hf O O O O O O O O Hf O Hf Hf Hf Hf O O O O O O O O Hf Hf Hf Hf O O O U O O U Al O O O O O U Al O O O O O O O O O U U O O O O U O", "tags": "10011111001101001000000010101101100110010001010000011001001111001111100122122122222111111222112121112121222112121222112211221121211122121222111111111111111111111111111111111", "positions_angstrom": [[5.847, 5.224, 9.827], [6.033, 1.217, 6.319], [3.886, 8.082, 8.635], [4.601, 6.46, 12.274], [2.272, 4.88, 10.577], [1.826, 7.805, 15.318], [10.644, 5.583, 15.539], [4.787, 6.018, 10.729], [4.447, 2.524, 8.046], [1.002, 2.716, 5.283], [3.034, 6.598, 12.67], [7.969, 3.541, 12.014], [8.086, 0.843, 8.005], [1.618, 7.526, 9.823], [3.244, 1.565, 8.576], [6.092, 9.52, 7.852], [3.345, 3.298, 12.363], [9.304, 9.105, 8.054], [6.905, 5.936, 6.048], [1.547, 9.244, 5.886], [5.449, 5.414, 8.298], [9.769, 4.477, 8.515], [0.288, 3.91, 7.415], [2.596, 6.413, 6.009], [4.666, 1.527, 14.435], [10.462, 9.365, 5.607], [8.922, 9.622, 10.455], [6.982, 0.121, 7.022], [9.368, 10.087, 14.08], [7.865, 7.94, 12.229], [2.14, 1.703, 5.897], [1.408, 3.219, 20.66], [6.059, 0.717, 14.112], [4.805, 9.402, 8.823], [7.857, 9.764, 5.953], [8.855, 3.495, 9.46], [5.26, 7.912, 12.52], [8.753, 5.523, 7.825], [1.642, 5.239, 5.411], [2.358, 3.322, 11.055], [5.622, 3.816, 6.147], [9.032, 7.354, 5.99], [8.516, 5.862, 6.261], [8.591, 2.391, 12.956], [4.952, 2.414, 6.495], [0.081, 1.403, 10.898], [9.152, 8.893, 6.419], [4.192, 6.049, 5.99], [2.104, 0.169, 5.345], [2.278, 7.878, 5.304], [9.487, 4.816, 5.4], [2.937, 2.192, 10.026], [1.119, 0.178, 11.098], [5.515, 5.344, 6.662], [2.284, 7.912, 8.387], [5.423, 9.46, 10.314], [2.138, 6.531, 7.564], [2.01, 1.713, 7.533], [9.068, 10.412, 9.011], [1.968, 10.135, 12.351], [1.152, 6.07, 10.454], [7.701, 3.989, 10.497], [3.814, 0.082, 8.413], [1.738, 9.137, 7.49], [0.048, 5.432, 9.517], [9.334, 1.336, 11.958], [6.136, 3.613, 10.114], [3.417, 9.64, 11.895], [5.0, 9.362, 11.862], [0.465, 4.179, 5.825], [3.65, 2.209, 5.548], [6.194, 1.182, 18.765], [7.743, 10.138, 24.384], [2.495, 3.126, 24.401], [10.506, 9.773, 19.154], [2.495, 10.131, 24.389], [4.938, 6.624, 24.45], [2.902, 8.562, 20.456], [6.368, 3.127, 22.91], [10.182, 3.13, 24.447], [7.742, 3.134, 24.377], [1.122, 10.132, 22.917], [10.184, 6.634, 24.441], [3.174, 5.473, 15.147], [1.923, 8.896, 18.717], [8.859, 10.279, 20.17], [2.432, 2.809, 15.26], [7.783, 4.665, 20.281], [0.447, 3.57, 15.329], [2.495, 6.634, 24.4], [4.939, 3.121, 24.445], [1.124, 3.133, 22.926], [4.959, 6.356, 18.655], [10.439, 1.608, 16.058], [10.508, 4.881, 22.632], [7.617, 8.478, 20.22], [2.531, 8.379, 22.438], [1.207, 10.054, 20.806], [0.946, 6.633, 17.874], [9.619, 3.03, 13.981], [7.779, 8.381, 22.432], [6.072, 8.494, 16.682], [10.506, 8.383, 22.626], [1.483, 6.773, 20.684], [2.534, 4.884, 22.444], [9.037, 8.382, 24.014], [3.787, 1.374, 24.023], [7.389, 1.313, 20.251], [1.343, 4.518, 13.63], [7.781, 4.889, 22.428], [2.218, 1.414, 20.166], [4.938, 10.124, 24.448], [4.197, 7.384, 17.125], [10.184, 10.132, 24.44], [9.034, 1.382, 24.012], [7.778, 1.382, 22.426], [3.182, 5.224, 18.91], [6.443, 4.85, 18.589], [10.507, 1.385, 22.628], [5.251, 1.375, 22.626], [6.583, 3.174, 20.852], [4.362, 7.328, 20.172], [5.256, 4.878, 22.635], [3.787, 8.374, 24.023], [6.481, 8.065, 18.555], [7.033, 4.701, 16.676], [9.034, 4.881, 24.015], [9.806, 2.502, 17.95], [6.369, 10.127, 22.915], [2.573, 10.459, 15.988], [8.675, 5.874, 17.411], [0.613, 1.155, 18.839], [2.531, 1.386, 22.438], [5.255, 8.375, 22.632], [8.61, 3.422, 16.577], [7.744, 6.633, 24.394], [4.578, 9.777, 17.442], [1.125, 6.632, 22.923], [6.374, 6.628, 22.92], [3.79, 4.875, 24.028], [2.719, 8.814, 16.91], [10.598, 9.24, 16.937], [3.781, 10.33, 20.179], [2.045, 0.764, 13.441], [1.295, 5.097, 19.454], [7.014, 6.54, 20.687], [1.057, 8.835, 12.766], [4.002, 3.987, 14.272], [2.924, 1.147, 14.858], [3.392, 1.841, 18.728], [6.47, 9.999, 20.835], [0.729, 3.839, 17.628], [9.796, 7.44, 13.955], [6.38, 6.521, 16.257], [8.994, 0.107, 15.8], [4.591, 0.554, 18.692], [8.666, 2.808, 19.537], [7.394, 1.67, 13.865], [8.194, 8.59, 16.33], [6.509, 10.218, 15.322], [0.81, 2.819, 11.205], [5.244, 5.307, 13.226], [9.314, 8.062, 18.999], [5.84, 10.432, 12.718], [7.392, 5.603, 10.305], [9.816, 7.299, 16.965], [1.345, 6.458, 13.964], [5.516, 3.856, 15.634], [0.376, 6.487, 11.826], [9.866, 5.11, 19.863], [8.663, 0.589, 17.589], [9.554, 8.467, 12.234], [10.128, 1.104, 9.371]]}, "run_times": ["melt and quench of 2 cells with the learned potential PET-MAD, 64 runs (173 atoms): 2,999 to 6,741 s each on 4 vCPUs (AMD EPYC, Intel Xeon).", "r²SCAN relaxation, 126 runs (173 atoms): 633 to 6,068 s each on 16 vCPUs (AMD EPYC, Intel Xeon).", "HSE06 single point, 4 runs (173 atoms): 687 to 966 s each on 16 vCPUs (AMD EPYC, Intel Xeon)."]}